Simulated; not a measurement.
{"fragment": "RuCl2(CO)3", "formula": "RuC3O3Cl2", "covered_by": "NH*, 8 in the cell, or 7.9 a nm²", "face": "Ru(0001)", "about": "Part of a network of reactions for the thermal atomic layer deposition of Ru on itself. The slab was cut from the crystal at rev-vdW-DF2's lattice (a = 2.711, c = 4.276 Å), and is 6.4 Å thick, with its lowest 50% of atoms held. In rev-vdW-DF2's tests of this slab with Cl, CO and an adatom, a finer k-mesh than the energies' moved an energy of adsorption by up to 0.01 eV (0.5%), a wider cell (where the site was the same) by 0.01 eV (0.6%), and more held layers by 0.07 eV (3.3%), where the percentages are of those energies' mean size.", "method": "Plane-wave PAW DFT in our DFT code. rev-vdW-DF2 made the structures and vibrations, from starts that learned potentials proposed, and r²SCAN+rVV10, optB88-vdW and RPBE are single points on those structures. optB88-vdW is close kin to rev-vdW-DF2, so their agreement shows little. RPBE has no dispersion, so it binds large fragments too weakly, to the slab and to each other. A star marks what is adsorbed. Energies are electronic, with no zero-point energy unless they say so. PET-MAD ran with D3 dispersion. The slab is Ru64, with its lowest 32 atoms held, in a cell of 1.02 nm² by 27.5 Å, with a dipole correction. Its k-mesh is 2×2 shifted for structures and 3×3 shifted for energies, which are extrapolated from a Gaussian smearing of 0.2 eV. Each energy had a search for lower electronic states. rev-vdW-DF2's also tested for a magnet, and the other methods have spin only where it found one. In a bond or a structure the slab's atoms are marked (s) and the layer's (l), and z is from the slab's highest atom under the layer alone. Atoms count as bonded within 1.22 times the sum of their covalent radii plus 0.1 Å, and hollows of different stacking aren't told apart. Wavenumbers are with the slab held still, so by the reduced mass the stretch of a bond to one of its atoms is too low, by up to about half where that atom is much the lighter. The layer is held still too, so the stretch of a heavy atom's bond to one of its light atoms can be several times too low. The layer's copies are spectators, and whatever the equation names is added to them. Every structure has that same count, which stay whole on the slab but are arranged anew, and its energy is taken against the layer alone, as its own search arranged it, which needn't be the lowest way. What is added can squeeze the spectators into the rest of a small cell, which can cost more than on a wide face at this coverage. Only a metal atom that is added, bare or in a complex, may bond to spectators, and not if one of its ligands is their like. Any other bond to one counts as another species, and so as another step. Whether such a layer would form, or last at a process's temperature, isn't tested here.", "the_layer_alone_in_rev-vdW-DF2": {"copies_by_their_bonds": {"N to 3 Ru": 8}}, "known_errors": ["Against 9 binding energies of H, O and small molecules on Ru, Rh and Ir, derived from measurements, the mean absolute error was 0.33 eV (29% of the mean size) in rev-vdW-DF2, 0.49 (43%) in r²SCAN+rVV10, 0.33 (29%) in optB88-vdW and 0.29 (25%) in RPBE. In rev-vdW-DF2, all of them were too strong. RPBE's error is mostly that of NH₃ and two alkanes, which it binds too weakly or not at all. In rev-vdW-DF2, 7 differences between them of over 0.2 eV (0.61 on average) were 25% off, and 100% had the right sign. So rev-vdW-DF2 missed our pass mark (0.2 eV and 25%, with differences under 50% off and 85% right in sign). Trends between faces are barely tested. No measured case had a halogen, a precursor or a large ligand, or was on Mo or a compound.", "In all 26 whole reactions that were checked against tabulated enthalpies (of metal halides, carbonyls and RuO₄), all four methods put the way from the gaseous precursor to the film too far uphill, by a mean 1.6 to 1.9 eV a molecule (47% to 57% of the mean size). Their spread doesn't show this error, and how it's shared among the steps is unknown.", "That check is of clean faces. Among spectators only two values were checked, water's binding among O on Ru and CO's barrier to burning among O on Rh (with 0.44 of a layer, against the measured 0.5), and the mean absolute error was 0.18 eV (20% of the mean size) in rev-vdW-DF2, 0.33 (37%) in r²SCAN+rVV10, 0.18 (21%) in optB88-vdW and 0.27 (30%) in RPBE. These are too few for a pass.", "A lower arrangement may exist. A fragment that is no step's reactant has seldom had such a start.", "Of 161 random states and tops on covered faces, a search twice as long from another seed found one lower by over 0.1 eV for 29 (18%), by 1.12 eV at most, and only a higher one for 25. It found one for 1 of the 2 that had none.", "In 14 random cases with no spin in the narrower cells, VASP's r²SCAN+rVV10 gave the saddles' heights over their two ends within 0.008 eV of this program's on average (1.0% of their mean size), and 0.04 eV at worst."], "search": "The learned potential PET-MAD relaxed 56 starts, and then 32 changes to the lowest. The starts brought the free molecule down onto the layer or into a hole in it, or took its poses from the clean face, so a lower form may lie behind a barrier. Some were set aside, as it bonded to a spectator (2 starts); it broke up (1 start). Another learned potential relaxed the lowest again. DFT relaxed 5 of the proposed structures.", "reaction": "RuCl2(CO)3(g) → RuCl2(CO)3*", "its_energy_eV": {"covered": {"rev-vdW-DF2": -3.43, "r²SCAN+rVV10": -4.05, "optB88-vdW": -3.34, "RPBE": -0.45, "range": "3.60 eV, 128% of their mean size (0.71 eV without RPBE)", "signs": "agree"}, "clean": {"rev-vdW-DF2": -4.84, "r²SCAN+rVV10": -5.38, "optB88-vdW": -4.75, "RPBE": -2.7}}, "rise_from_the_clean_face_eV": {"rev-vdW-DF2": 1.41, "r²SCAN+rVV10": 1.32, "optB88-vdW": 1.41, "RPBE": 2.25, "range": "0.93 eV, 58% of their mean size (0.09 eV without RPBE)", "signs": "agree"}, "entrance": "PET-MAD pressed the molecule through the layer onto the slab and lifted it off in several ways, and DFT relaxed only the highest point of the lowest one or two, with the height of its centre held and springs that keep its bonds from stretching far, which can raise it. A point whose layer then moved by over 0.8 Å is passed over, so the easiest way in may be lower. It lay 4.0 Å from the slab, and at -0.78 eV against the free molecule in rev-vdW-DF2. So no clear barrier over the gas was seen, but the potential may hide one further in.", "in_rev-vdW-DF2": {"bonded": "Ru to 3 Ru; C to 1 Ru (×2); Cl to 2 Ru (×2)", "bonded_on_the_clean_face": "Ru to 3 Ru; C to 1 Ru (×2); Cl to 2 Ru (×2)", "bonds_to_the_slab_Å": {"Ru1–Ru(s)": [2.62, 2.82, 2.82], "C2–Ru(s)": [2.13], "C6–Ru(s)": [2.13], "Cl8–Ru(s)": [2.51, 2.55], "Cl9–Ru(s)": [2.51, 2.54]}, "own_bonds_Å": {"Ru1–C2": 1.96, "C2–O3": 1.2, "Ru1–C4": 1.93, "C4–O5": 1.16, "Ru1–C6": 1.96, "C6–O7": 1.2, "Ru1–Cl8": 2.69, "Ru1–Cl9": 2.71}, "bader_charge_e": -1.37, "bader_charges_e": {"Ru1": 0.63, "C2": 0.71, "O3": -1.14, "C4": 0.93, "O5": -1.11, "C6": 0.71, "O7": -1.14, "Cl8": -0.48, "Cl9": -0.48}, "work_function_eV": {"the_layer_alone": 3.14, "with_it": 4.57}, "wavenumbers_cm-1": "49 51 90 93 97 119 124 144 155 162 171 188 192 234 252 361 387 418 429 456 465 480 504 584 1682 1704 1976", "to_the_nearest_spectators_Å": ["O3–H(l) 2.13", "O7–H(l) 2.13", "O3–H(l) 2.41"], "structure_Å": "Ru1 0.00 0.00 2.16; C2 1.36 1.41 2.13; O3 1.94 2.08 2.93; C4 0.00 -0.10 4.08; O5 0.00 -0.11 5.24; C6 -1.36 1.40 2.13; O7 -1.94 2.08 2.94; Cl8 1.81 -1.99 2.12; Cl9 -1.82 -2.00 2.12; Ru(s) 1.30 1.27 0.00; Ru(s) -1.31 1.27 0.01; Ru(s) 0.00 -1.00 -0.26; Ru(s) 2.65 -1.08 -0.05; Ru(s) 1.35 -3.33 0.00; Ru(s) -1.35 -3.33 0.01; Ru(s) -2.66 -1.07 -0.05; H(l) 3.85 2.78 2.30; H(l) -3.85 2.78 2.30; H(l) 1.43 4.32 2.21"}, "doubts": ["Some of these results are doubtful; see the notes after them."], "notes_on_the_results": {"doubts": ["In rev-vdW-DF2 1 of 5 starts of RuCl2(CO)3* on the clean face didn't stay as they were. The lowest of those became RuCl(CO)3* + Cl*, 0.22 eV below the given state, which may be short-lived.", "On PET-MAD 61 of 112 starts of RuCl2(CO)3* on the clean face broke up, so it may split as it lands. Its state is only the lowest that stayed whole."]}, "run_times": ["a search for a fragment's layers with the learned potential PET-MAD (104 atoms): 1,012 s on 16 vCPUs (AMD EPYC).", "anneals by molecular dynamics, and relaxations with a learned potential, and not DFT (80 atoms): 94 s on one shared H100.", "relaxations with a learned potential, and not DFT, 2 runs (80 to 89 atoms): 1 to 2 s each on one shared H100.", "rev-vdW-DF2 relaxation of a slab in our DFT code, 10 runs (80 to 89 atoms): 38 to 799 s each on 16 vCPUs (AMD EPYC, Intel Xeon).", "rev-vdW-DF2 single point on a slab in our DFT code, with a search for lower electronic states, 5 runs (80 to 89 atoms): 22 to 969 s each on 16 vCPUs (AMD EPYC, Intel Xeon).", "a search for a fragment's poses with the learned potential PET-MAD (73 atoms): 841 s on 16 vCPUs (AMD EPYC).", "a search for a fragment's poses among spectators with the learned potential PET-MAD (89 atoms): 792 s on 16 vCPUs (AMD EPYC).", "r²SCAN+rVV10 single point on a slab in our DFT code, with a search for lower electronic states, 3 runs (80 to 89 atoms): 320 to 625 s each on 16 vCPUs (AMD EPYC, Intel Xeon).", "optB88-vdW single point on a slab in our DFT code, with a search for lower electronic states, 3 runs (80 to 89 atoms): 65 to 522 s each on 16 vCPUs (AMD EPYC).", "RPBE single point on a slab in our DFT code, with a search for lower electronic states, 3 runs (80 to 89 atoms): 51 to 257 s each on 16 vCPUs (AMD EPYC, Intel Xeon).", "rev-vdW-DF2 force constants of an adsorbate by finite differences in our DFT code, 2 runs (89 atoms): 558 to 954 s each on 16 vCPUs (Intel Xeon).", "rev-vdW-DF2 relaxation with a molecule's height held in our DFT code, with the learned potential PET-MAD choosing the steps, 2 runs (89 atoms): 269 to 485 s each on 16 vCPUs (AMD EPYC)."]}